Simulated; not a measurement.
{"formula": "SeO2", "space_group": "Pmc2_1", "property": "core-level binding energy in X-ray photoemission", "of": {"line": "Se 3d5/2"}, "method": {"name": "HSE06 without the valence electrons' spin–orbit coupling, with a core electron taken out of one atom in a supercell of 96 atoms, and the valence electrons relaxed (ΔSCF)", "program": "dft", "known_error": "In our tests without moments, this calculation in HSE06 put 15 measured lines of elements past Ti too low by 0.4 to 2.8 eV, so only differences between one element's crystals should be set against measurements."}, "notes": ["The hole leaves the supercell charged. The DFT code adds 0.42 eV for its periodic images, with the electrons' permittivity of 3.3 to 4.7 that it gives in r²SCAN.", "Counted from the valence band's top, an energy tells as much of that top as of the atom's charge, and a spectrum that is counted from the Fermi level would lie higher.", "The sites of Se are numbered as the structure lists them, and a value without a site is the mean over its atoms.", "The energies are the calculation's own, with no measured line to set their scale. In the supercell, the DFT code's search for a lower state of the electrons was off. Satellites, vibrations and surfaces are left out.", "The remaining notes are on the crystal's structure and ground state.", "The gap in r²SCAN+rVV10 is typically 20 to 30% too narrow, by our tests."], "structure": {"cell": {"a": 5.081, "b": 4.496, "c": 14.602}, "sites": [["Se", "2a", 0, 0.0252, 0], ["Se", "2a", 0, 0.4576, 0.2522], ["Se", "2b", 0.5, 0.1651, 0.6892], ["Se", "2b", 0.5, 0.4123, 0.9418], ["O", "2a", 0, 0.1024, 0.2321], ["O", "2a", 0, 0.3264, 0.474], ["O", "2b", 0.5, 0.0254, 0.5864], ["O", "2b", 0.5, 0.4428, 0.3397], ["O", "4c", 0.249, 0.4409, 0.669], ["O", "4c", 0.2502, 0.1366, 0.9195]], "relaxed_in": "r²SCAN+rVV10", "starting_structure": "a calculated one from the Materials Project"}, "values": {"binding_energy_from_the_valence_band_top_eV": 55.62, "binding_energy_from_the_valence_band_top_by_site_eV": {"Se1": 55.64, "Se2": 55.6, "Se3": 55.64, "Se4": 55.63}, "counted_from": "the valence band's top"}, "ground_state": {"method": "r²SCAN+rVV10", "program": "dft", "energy_above_hull_meV_per_atom": 0, "magnetic_order": "none"}, "notes_on_the_results": {"notes": ["The same calculation in plain r²SCAN gives a mean of 57.04 eV. Part of that difference is the core's own, and alike in all of the element's crystals."]}, "run_times": {"this_property": ["HSE06 single point (24 atoms, 16 k-points): 25 s on 16 vCPUs (AMD EPYC).", "r²SCAN DFPT permittivity and Born charges with their ground state (24 atoms, 32 k-points, further k-points of its own for the field's response): 28 s on 16 vCPUs (AMD EPYC).", "pydefect, image-charge correction: 2 s on 4 vCPUs (AMD EPYC).", "HSE06 ΔSCF core-level binding energy from a ground state and a spin-polarised core-hole run, 4 runs (96 atoms, 4 k-points): 50 to 58 min each on 32 vCPUs (AMD EPYC), summing to 3.6 h.", "r²SCAN+rVV10 single point (24 atoms, 16 k-points): 14 s on 4 vCPUs (AMD EPYC).", "r²SCAN single point (24 atoms, 16 k-points): 10 s on 4 vCPUs (AMD EPYC).", "r²SCAN ΔSCF core-level binding energy from a ground state and a spin-polarised core-hole run, 4 runs (96 atoms, 4 k-points): 88 s to 2.0 min each on 16 vCPUs (AMD EPYC), summing to 6.8 min.", "Together these used 119 vCPU-hours."]}}